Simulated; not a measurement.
{"film": "amorphous InGaZnO₄ of low density (5.24 g/cm³)", "defect": "an oxygen vacancy", "method": "Plane-wave PAW DFT in VASP 6.6.1, with the potentials In_d, Ga_d_GW, Zn, O and H, at 450 eV, in a periodic amorphous cell of about 72 metal atoms, made self-consistent at the one k-point (¼, ¼, ¼). Each run begins with a rough one in PBEsol, which in a charged cell gives a BRMIX warning, as it starts from neutral atoms. Every run is a single point at a structure that r²SCAN relaxed in our DFT code, in a cell that a learned potential had quenched. A defect's structure is a minimum from a search about one site. It needn't be the lowest there, nor its charge the stable one. The cell has one defect for about 100 O, and a uniform background cancels any charge. Its O are matched to the perfect film's by the least movement, which also names any vacant site, and a distance from the defect is from the nearest of that site and its H. r²SCAN and LAK are meta-GGAs, and HSE06 is a screened hybrid. A quadrupole coupling, as NMR sees it, is C_Q = eQV_zz/h, where V_zz is the largest principal value in size of the electric field gradient at the nucleus, with the atoms at rest and no spin. η is that tensor's asymmetry, from 0 to 1, and near 1 the sign of C_Q means little. Q is 2.85783 for ²H, −25.58 for ¹⁷O, 772 for ¹¹⁵In, 107 for ⁷¹Ga and 122 for ⁶⁷Zn, in mb (Pyykkö, Mol. Phys. 116, 1328, 2018), the last good to 8%. The cores are frozen, so their polarisation is left out. The atoms described are any H, any hydroxyl's O, the nearest metal to any H on metal and, where electrons are trapped, the nearby metal or pair of metals whose spheres gain most s electrons in r²SCAN. Beside an H, those must also match the metals that hold the electrons in our DFT code. If that leaves no O or no metal, the most changed one is added, which is that within 4 Å whose 1s level the defect moves most, up or down. In, Ga and Zn count as bonded to O within 2.65, 2.35 and 2.5 Å, and to H within 2.45, 2.2 and 2.25, and H to O within 1.3.", "film's_making": "The film is modelled by 8 cubic, periodic and stoichiometric cells of 168 atoms, with no surface and no hydrogen of their own. A learned potential cooled each from a melt, at 10 K/ps from 1,900 to 700 K, in a swollen box that it then released, which left it less dense, with wider voids. r²SCAN relaxed the cells to zero pressure, though a cube keeps a shear stress of about 1 GPa, and aged them: it put a vacancy (neutral, and +2) or a proton at each O, or a hydride beside each metal atom, relaxed, undid that and relaxed again, and kept any form that was over 0.04 eV lower with no O–O or metal–metal bond. A wider search can still find lower ones. A sputtered or ALD film isn't made so, and its structure may differ.", "known_errors": "Against PySCF's r²SCAN with all electrons in 11 small molecules, the gradients at In, Ga and Zn were on average 10 to 12% too small with the usual potentials, and 2 to 4% with semicore ones, which free the next s and p shells. With either they were about 4% too small at O, and 3% too large at H. In four cells of amorphous InGaZnO₄, semicore potentials raised In's by 10%, Ga's by 9% and Zn's by 4%. No value here is corrected for that. In five defects' cells with the usual potentials, a cutoff of 600 eV or four k-points moved an element's in r²SCAN by under 1% on average. No larger cell was tried, and no second code has repeated a film.", "lab_check": "Against seven measured couplings of Zn, Ga and O in crystalline oxides and hydroxides, r²SCAN's median miss was 20%, which misses our bar of 15%, LAK's 20% and HSE06's 18%. r²SCAN's were 20 to 26% too small at three Ga, 43% at the one Zn, and up to 17% too large at three O. With semicore potentials, which we tried afterwards, its median miss was 18%. We found none at In or H, or in a film.", "series": "Quadrupole couplings: oxygen vacancies in amorphous InGaZnO₄ of low density (5.24 g/cm³)", "cell": {"name": "cell 6, site 162", "atoms_with_no_defect": "In24 Ga24 Zn24 O96", "side_Å": 13.49, "film's_density_g/cm³": 5.24}, "charge": "0", "metals_about_the_vacant_site_in_the_perfect_film": "InZn2", "atoms_within_4_Å_of_the_defect_or_described_below,_by_their_numbers_in_this_cell,_xyz_in_Å": "the vacant site: 0.00 0.00 0.00; In 1: -1.20 1.20 -0.14; Zn 53: -0.67 -1.27 -0.93; O 150: 0.60 2.28 -0.88; O 117: 1.25 -2.22 -1.17; Zn 57: 2.89 0.27 0.29; O 157: -1.29 -0.67 -2.67; Ga 37: 1.58 -2.60 0.65; O 89: 2.70 -1.31 1.32; Ga 33: 1.32 2.93 0.68; O 101: 0.07 -2.92 1.62; O 75: -3.23 0.60 -1.08; O 137: -1.54 -3.04 -0.91; O 144: 2.77 1.92 1.17; O 122: -0.10 3.09 1.78; O 134: 3.24 0.01 -1.59; Ga 24: 2.38 -1.36 -2.47; O 138: -2.51 2.83 0.29; Ga 31: -1.43 -3.52 0.82", "nuclei": [{"nucleus": "¹⁷O of atom 89", "is": "the most changed O within 4 Å", "neighbours_(and_how_many_O_each_metal_has)": "Ga at 1.83 Å (4 O), Zn at 1.88 Å (3 O), Zn at 1.90 Å (3 O)", "from_the_defect_Å": 3.28, "in_the_perfect_film": "Ga at 1.81 Å (4 O), Zn at 1.87 Å (3 O), Zn at 1.98 Å (4 O)", "moved_from_there_Å": 0.12, "in_the_perfect_film_in_r²SCAN": {"C_Q_MHz": 5.4, "η": 0.39}, "C_Q_MHz": {"r²SCAN": 5.48, "LAK": 4.96, "HSE06": 5.68}, "η": {"r²SCAN": 0.21, "LAK": 0.21, "HSE06": 0.18}}, {"nucleus": "¹¹⁵In of atom 1", "is": "a metal with a share of the trapped electrons", "neighbours": "O at 2.13, 2.22 and 2.32 Å; nearest metal Zn at 2.65 Å", "from_the_defect_Å": 1.7, "in_the_perfect_film": "O at 2.08, 2.08, 2.15, 2.21 and 2.31 Å; nearest metal In at 3.00 Å", "moved_from_there_Å": 0.66, "s_electrons_gained_in_r²SCAN": 0.21, "in_the_perfect_film_in_r²SCAN": {"C_Q_MHz": 349, "η": 0.59}, "C_Q_MHz": {"r²SCAN": -435, "LAK": -431, "HSE06": -460}, "η": {"r²SCAN": 0.96, "LAK": 0.93, "HSE06": 0.93}}], "other_atoms_within_4_Å": {"columns": "the atom (and its neighbours), its distance from the defect in Å, C_Q in MHz in the perfect film in r²SCAN, the same here in r²SCAN, LAK and HSE06, and η here in r²SCAN", "rows": ["Zn 53 (3 O, was 4 O) 1.71 27.4 19.1 19.5 19.8 0.32", "O 150 (In2Ga) 2.52 4.49 4.58 4.22 4.81 0.67", "O 117 (InGa2Zn) 2.80 -3.32 -3.34 -3.17 -3.49 0.43", "Zn 57 (3 O, was 4 O) 2.92 10.4 52.3 53.2 52.6 0.14", "O 157 (InGaZn) 3.04 3.24 4.13 3.79 4.30 0.28", "Ga 37 (4 O) 3.11 -15.4 -12.1 -12.0 -12.6 0.61", "Ga 33 (4 O) 3.29 13.4 -9.6 -9.7 -9.9 0.64", "O 101 (Ga2Zn) 3.34 -3.87 -4.15 -3.92 -4.27 0.58", "O 75 (In4) 3.46 1.81 1.76 1.70 1.88 0.36", "O 137 (InGaZn) 3.53 5.41 5.45 5.03 5.68 0.56", "O 144 (Ga2Zn) 3.57 5.49 5.99 5.58 6.19 0.30", "O 122 (InGaZn) 3.57 3.96 3.23 2.96 3.38 0.77", "O 134 (Ga2Zn) 3.61 5.55 5.43 4.99 5.64 0.19", "Ga 24 (4 O) 3.69 23.6 19.2 19.2 19.9 0.44", "O 138 (In3) 3.79 4.72 4.81 4.39 5.07 0.49", "Ga 31 (4 O) 3.88 26.9 27.6 27.8 28.7 0.21"]}, "run_times": ["r²SCAN ground state, with core levels and field gradients, in VASP, 2 runs (167 to 168 atoms): 503 to 827 s each on 16 vCPUs (AMD EPYC).", "LAK ground state, with core levels and field gradients, in VASP (167 atoms): 1,194 s on 16 vCPUs (AMD EPYC).", "HSE06 ground state, with core levels and field gradients, in VASP (167 atoms): 3,549 s on 16 vCPUs (AMD EPYC)."]}